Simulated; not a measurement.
{"formula": "TlCr3S5", "space_group": "C2/m", "property": "dielectric response", "method": {"name": "r²SCAN finite displacements for the vibrations and the Born charges, by forces and Berry phases, and HSE06 perturbation theory for the electronic permittivity, at 0 K, in its magnetic order", "program": "dft", "known_error": "In our tests of this method on magnetic insulators in which HSE06 gave a value, most of them with a U, the electronic permittivity was typically 5% from the measured one (12 crystals, whose mean errors reached 10%), and the static one typically 7% (15, many measured at room temperature, whose mean errors reached 21%)."}, "notes": ["Perturbation theory here doesn't take r²SCAN with spin, so the electronic permittivity is HSE06's, on the same structure.", "The indices and the reflectance, at normal incidence, hold well below the gap and above the vibrations, and the polarisability is by Clausius and Mossotti's relation. A single permittivity is a mean over directions, and the single index and the reflectance follow from the mean electronic permittivity. The principal indices are listed lowest first, and the birefringence is their spread.", "Tensors have x along a and y in the plane of a and b, and a Born tensor is that of the atom at its site's listed position, with a row for each direction of the field. An element's sites are numbered in the structure's order.", "The listed frequencies are harmonic, at Γ and transverse, with each degenerate set given once. Stability away from Γ wasn't calculated.", "The values leave out spin–orbit coupling.", "The remaining notes are on the crystal's structure and ground state.", "r²SCAN can choose the wrong magnetic order, or give one to a crystal that really has none."], "caution": "Some of these results are doubtful; see the notes after them.", "values": {"static_permittivity": 19.8, "electronic_permittivity": 8.71, "ionic_permittivity": 11.1, "refractive_index": 2.95, "principal_refractive_indices": [2.854, 2.926, 3.072], "birefringence": 0.218, "reflectance_below_the_gap": 0.244, "electronic_polarisability_Å3_per_formula_unit": 29.7, "static_permittivity_tensor": [[20.6, 0, 2.1], [0, 23.5, 0], [2.1, 0, 15.3]], "electronic_permittivity_tensor": [[8.15, 0, 0.05], [0, 9.44, 0], [0.05, 0, 8.55]], "born_charges_e": [{"site": "Tl", "mean": 2.3, "tensor": [[2.94, 0, 0.4], [0, 1.88, 0], [0.34, 0, 2.08]]}, {"site": "Cr1", "mean": 2.57, "tensor": [[1.82, 0, -1.19], [0, 3.17, 0], [-0.92, 0, 2.73]]}, {"site": "Cr2", "mean": 2.36, "tensor": [[1.62, 0, -0.86], [0, 2.82, 0], [-0.84, 0, 2.65]]}, {"site": "Cr3", "mean": 2.53, "tensor": [[2.41, 0, 1.06], [0, 2.89, 0], [0.96, 0, 2.31]]}, {"site": "Cr4", "mean": 2.34, "tensor": [[1.7, 0, -0.46], [0, 3.07, 0], [-0.6, 0, 2.23]]}, {"site": "S1", "mean": -2.13, "tensor": [[-2.23, 0, -0.01], [0, -3.02, 0], [-0.17, 0, -1.13]]}, {"site": "S2", "mean": -1.74, "tensor": [[-1.55, 0, 0.05], [0, -1.89, 0], [0.27, 0, -1.78]]}, {"site": "S3", "mean": -1.83, "tensor": [[-1.62, 0, 0.12], [0, -2.14, 0], [0.03, 0, -1.73]]}, {"site": "S4", "mean": -2.15, "tensor": [[-1.86, 0, -0.13], [0, -2.54, 0], [-0.04, 0, -2.04]]}, {"site": "S5", "mean": -1.79, "tensor": [[-1.51, 0, -0.02], [0, -1.24, 0], [0.08, 0, -2.63]]}], "infrared_active_frequencies_cm-1": [28, 43, 47, 83, 106, 109, 135, 147, 148, 168, 194, 221, 251, 264, 269, 292, 295, 303, 308, 318, 328, 331, 338, 348, 348, 353, 376], "permittivity_that_each_adds": [3.19, 3.07, 1.19, 0.34, 0.01, 0.21, 0.12, 0.03, 0.13, 0.05, 0.06, 0.07, 0.1, 0.08, 0.09, 0.08, 0.04, 0.66, 0.24, 0.16, 0.22, 0.16, 0.06, 0.23, 0.37, 0.07, 0.07], "other_optical_frequencies_cm-1": [23, 37, 47, 101, 110, 139, 157, 167, 216, 247, 249, 258, 260, 278, 280, 293, 299, 300, 304, 319, 326, 338, 357, 377], "highest_polar_longitudinal_frequency_cm-1": 388}, "structure": {"cell": {"a": 19.435, "b": 3.501, "c": 12.006, "beta": 122.22}, "sites": [["Tl", "4i", 0.2372, 0, 0.3238], ["Cr", "2a", 0, 0, 0], ["Cr", "2c", 0, 0, 0.5], ["Cr", "4i", 0.3364, 0, 0.1122], ["Cr", "4i", 0.4866, 0, 0.7273], ["S", "4i", 0.0763, 0, 0.8933], ["S", "4i", 0.0911, 0, 0.4179], ["S", "4i", 0.2443, 0, 0.8818], ["S", "4i", 0.4204, 0, 0.8462], ["S", "4i", 0.422, 0, 0.3505]], "relaxed_in": "r²SCAN", "starting_structure": "a calculated one from the Materials Project"}, "ground_state": {"method": "r²SCAN", "program": "dft", "energy_above_hull_meV_per_atom": 0, "magnetic_order": "ferrimagnetic", "kind_of_order_is_decided_in_this_method": false}, "notes_on_the_results": {"notes": ["Of the 11.1 that the ions add to the mean permittivity, 3.19 comes from the vibration at 28 cm⁻¹ (kinetic energy 61% Tl, 20% S and 20% Cr), 3.07 from that at 43 cm⁻¹ (55% Tl, 25% S and 20% Cr) and 1.19 from that at 47 cm⁻¹ (59% Tl, 20% S and 20% Cr). The polar vibrations' mean frequency, weighted by what each adds and taken over inverse squares, is 41 cm⁻¹.", "The lowest optical vibration's kinetic energy is 100% Tl, and the highest one's 82% S and 18% Cr.", "Where the gap without exact exchange is narrow or closed, as it is here, HSE06's electronic permittivity can be far off.", "The structure's symmetry forbids piezoelectricity.", "For comparison, the crystal was relaxed again and calculated wholly in PBEsol, with a U of 2.8 eV on Cr. Its volume there is 2.3% smaller. Its gap on the k-mesh is then 0.49 eV. That gives a mean electronic permittivity of 11.95 and a static one of 22.4, with the lowest vibration at 24 cm⁻¹. That relaxation, and any run in PBEsol with phonons or Berry phases, count in this record's times, but not in its values.", "The remaining notes are on the crystal's structure and ground state.", "The magnetic order is undecided, since the lowest states are too close to rank with confidence.", "Against the structure on which the magnetic orders were first compared, the lowest one's relaxation shifts atoms by up to 0.09 Å.", "Without a U, the gap in r²SCAN of a compound with moments on an open d shell can be several times too narrow."]}, "run_times": {"this_property": ["r²SCAN finite-difference Γ-point phonons with their ground state, 2 runs (18 atoms, spin-polarised): 15 min (81 k-points) and 35 min (300 k-points) on 16 vCPUs (Intel Xeon).", "r²SCAN single point with Berry-phase polarisation, 19 runs (18 atoms, 11×11×11 k-mesh, spin-polarised): 3.5 to 8.7 min each on 16 vCPUs (Intel Xeon), summing to 1.8 h.", "r²SCAN single point with Berry-phase polarisation, 18 runs (18 atoms, 11×11×11 k-mesh, spin-polarised): 2.5 to 7.3 min each on 32 vCPUs, summing to 86 min.", "HSE06 single point (18 atoms, 24 k-points, spin-polarised): 81 s on 16 vCPUs (Intel Xeon).", "HSE06 DFPT permittivity and Born charges with their ground state (18 atoms, 24 k-points, further k-points of its own for the field's response, spin-polarised): 11 min on 32 vCPUs (AMD EPYC).", "PBEsol+U single point, 3 runs (18 atoms, spin-polarised): from 12 s (24 k-points, light settings) to 16 s (40 k-points) on 4 vCPUs (AMD EPYC), summing to 42 s.", "PBEsol+U single point (18 atoms, 160 k-points, spin-polarised): 19 s on 16 vCPUs (AMD EPYC).", "PBEsol+U relaxation, 2 runs (18 atoms, spin-polarised): 19 s (144 k-points, 2 steps) and 25 s (81 k-points, 7 steps) on 16 vCPUs (AMD EPYC).", "PBEsol+U search for the lowest filling of the orbitals (18 atoms, 12 k-points, spin-polarised, light settings): 11 s on 4 vCPUs (AMD EPYC).", "PBEsol+U single point with band energies, 3 runs (18 atoms, 144 k-points, spin-polarised): from 15 s (bands at 15 k-points) to 38 s (bands at 140 k-points) on 16 vCPUs (AMD EPYC), summing to 76 s.", "PBEsol+U DFPT Γ-point phonons, permittivity and Born charges with their ground state (18 atoms, 81 k-points, further k-points of its own for the field's response, spin-polarised): 5.8 min on 16 vCPUs (Intel Xeon).", "PBEsol+U DFPT Γ-point phonons with their ground state (18 atoms, 300 k-points, spin-polarised): 14 min on 16 vCPUs (Intel Xeon).", "Together these used 99 vCPU-hours."]}}